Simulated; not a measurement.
{"formula": "Sr2Ag3Sn6", "space_group": "P-62m", "property": "orbital make-up of the electronic states", "method": {"name": "r²SCAN, with Löwdin's projections of the states", "program": "our DFT code", "known_error": "In our tests on 61 crystals, our DFT code and VASP agreed within 0.05 eV on a centre and 1 point on a share nine times in ten, but another choice of orbitals often changes a share by 10 to 60% of itself, and typically moves a centre by 0.1 eV, or by 0.3 for an early metal's d and 0.7 for a metal's p."}, "notes": ["Our DFT code projects the states on free atoms' orbitals, made orthogonal by Löwdin's method, and our own script averages over energy, so counts and shares are approximate.", "A shell's centre is the mean energy of the middle 80% of its filled states, over all its element's atoms, and its marks are the means around their 10% and 90% points. Its count includes its share of the bonds, so a formally empty shell has one too.", "Energies are from the Fermi level, and states are counted down to −12 eV, or −17 for Sn 5s and Sn 5p. A shell may have gaps between its marks, so its centre is a mean and needn't be a level. Weight in a distant band can pull a mark far out, and the centre too.", "Densities of states are of both spins, and are converged to about 5%, except beside narrow peaks and in dips. Those at the Fermi level are averaged over about 0.1 eV, so beside a steep edge they take in its tail.", "The rest of the states lies in shells that aren't named, such as most elements' outer s, or in no orbital, as between the atoms. Most metals' empty p shells aren't projected on, so their neighbours' counts and shares take in part of that weight.", "The empty d shell of Sr is projected on for the shares, and not for the counts.", "The d shell of Sr is wide enough to take in part of the neighbours' states, so its weight at the Fermi level can be too high.", "These states are calculated without spin–orbit coupling, which would split Sn 5p.", "The remaining notes are on the crystal's structure and ground state.", "r²SCAN puts grey tin, the reference for Sn, about 0.1 eV per atom too far below white tin, the metal (against the real difference in Mehl et al., arXiv:2010.07168). So a metal's formation energy can be about 0.1 eV too high for each Sn atom, as our fit to measured intermetallics also finds, with a wide scatter. That changes its energy above the hull only where elemental Sn is a competing phase."], "values": {"filled_shells": {"Ag 4d": {"electrons_per_atom": 9.8, "centre_eV": -5.57, "lower_mark_eV": -6.2, "upper_mark_eV": -4.6}, "Sn 5s": {"electrons_per_atom": 1.6, "centre_eV": -7.32, "lower_mark_eV": -10.0, "upper_mark_eV": -2.3}, "Sn 5p": {"electrons_per_atom": 2.9, "centre_eV": -2.96, "lower_mark_eV": -7.0, "upper_mark_eV": -0.7}}, "states_at_the_fermi_level_per_eV_per_atom": 0.36, "mean_states_per_eV_per_atom_in_ranges_from_the_fermi_level": {"−1.5 to 0 eV": 0.39, "−0.3 to 0 eV": 0.3, "0 to 0.3 eV": 0.4, "0 to 1.5 eV": 0.45}, "shares_at_the_fermi_level_percent": {"Sn 5p": 57, "Sr 4d": 16, "Sn 5s": 13, "Ag 4d": 5, "the rest": 9}, "states_at_the_fermi_level_per_eV_per_atom_of_its_element": {"Sr 4d": 0.33, "Ag 4d": 0.061, "Sn 5s": 0.087, "Sn 5p": 0.38}}, "structure": {"cell": {"a": 8.464, "c": 4.846}, "sites": [["Sr", "2c", "1/3", "2/3", 0], ["Ag", "3g", 0.3603, 0, 0.5], ["Sn", "3f", 0.2041, 0, 0], ["Sn", "3g", 0.6813, 0, 0.5]], "relaxed_in": "r²SCAN", "starting_structure": "a calculated one from the Alexandria database"}, "ground_state": {"method": "r²SCAN", "program": "our DFT code", "energy_above_hull_meV_per_atom": 100, "magnetic_order": "none"}, "notes_on_the_results": {"notes": ["Within 1.5 eV of the Fermi level the density of states, per eV and atom and averaged over about 0.1 eV, is highest (0.76) at +1.35 eV. Within 1.5 eV of the Fermi level it is lowest (0.28) at −0.15 eV."]}, "run_times": {"this_property": ["Our DFT code, r²SCAN single point with density of states, 2 runs (11 atoms, 200 k-points, 1,134-point k-mesh for the density of states): 26 to 44 s each on 16 vCPUs (AMD EPYC).", "Of these, the runs added for the analysis of the shells (methods run: r²SCAN) used 12 vCPU-minutes.", "Of these, the runs added for the analysis of the Fermi level (methods run: r²SCAN) used 6.9 vCPU-minutes.", "A calculation may also rest on runs that weren't added for it."]}}